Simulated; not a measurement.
{"formula": "C4H4CuN2O4Re", "space_group": "P2_1/c", "property": "electric field gradients and quadrupole couplings", "method": {"name": "r²SCAN+rVV10", "program": "dft", "known_error": "In our tests on 74 crystals, 83 quadrupole couplings of various elements lay typically 10% from the measured ones, and within 25% four times in five, though small ones can be far off."}, "notes": ["The gradients are for atoms at rest. Vzz is the tensor's principal value of largest size. A coupling is the size of eQVzz/h, for the isotope's tabulated quadrupole moment Q (Stone, IAEA, INDC(NDS)-0833, 2021). A site's number counts its element's sites in the structure's order. The gradients are calculated with harder PAW data than usual, which can change the gradients at elements other than Re by about a tenth.", "Spin–orbit coupling is left out, which can move the gradients at and beside Re. In our tests it moved some heavy elements' by next to nothing, and Bi's in Bi₂Se₃ by over half.", "Our tests had no ²H, and no ¹⁴N in a molecule. Where water or a CH₃, NH₃ or NH₄ group turns, a measured coupling is an average, and can be far smaller.", "The remaining notes are on the crystal's structure and ground state.", "r²SCAN binds monovalent Cu in oxides too weakly against divalent Cu and the metal, by about 0.1 eV for each Cu atom in our test against measurement. So it makes Cu₂O unstable against CuO and Cu, though the real one is stable.", "r²SCAN+rVV10 puts Cu's and Ag's filled d levels too high, so such a compound's gap is typically 0.6 to 1.1 eV too narrow, and can close."], "caution": "Some of these results are doubtful; see the notes after them.", "structure": {"cell": {"a": 7.785, "b": 11.88, "c": 9.836, "beta": 125.77}, "sites": [["Cu", "4e", 0.0074, 0.0333, 0.1681], ["Re", "4e", 0.0859, 0.2488, 0.4516], ["C", "4e", 0.3484, 0.5753, 0.9563], ["C", "4e", 0.351, 0.0302, 0.8411], ["C", "4e", 0.4379, 0.5555, 0.5826], ["C", "4e", 0.4467, 0.0922, 0.4051], ["O", "4e", 0.0063, 0.6215, 0.527], ["O", "4e", 0.0627, 0.6378, 0.0584], ["O", "4e", 0.065, 0.2475, 0.7666], ["O", "4e", 0.3483, 0.2295, 0.6157], ["N", "4e", 0.2872, 0.5251, 0.4237], ["N", "4e", 0.2921, 0.0172, 0.3597], ["H", "4e", 0.2256, 0.6356, 0.923], ["H", "4e", 0.2307, 0.0538, 0.7125], ["H", "4e", 0.3879, 0.6008, 0.6494], ["H", "4e", 0.4048, 0.1669, 0.3288]], "relaxed_in": "r²SCAN+rVV10", "starting_structure": "a measured one from the Crystallography Open Database"}, "values": {"sites": {"Cu": {"Vzz_1e21_V_per_m2": -8.99, "asymmetry": 0.86, "isotope": "63Cu", "quadrupole_coupling_size_MHz": 47.8, "highest_NQR_line_MHz": 26.7}, "Re": {"Vzz_1e21_V_per_m2": 6.97, "asymmetry": 0.74, "Vzz_axis": "towards a neighbouring O", "isotope": "187Re", "quadrupole_coupling_size_MHz": 327, "highest_NQR_line_MHz": 90.3}, "C1": {"Vzz_1e21_V_per_m2": 3.75, "asymmetry": 0.81}, "C2": {"Vzz_1e21_V_per_m2": 3.82, "asymmetry": 0.77}, "C3": {"Vzz_1e21_V_per_m2": 3.67, "asymmetry": 0.74}, "C4": {"Vzz_1e21_V_per_m2": 3.67, "asymmetry": 0.81}, "O1": {"Vzz_1e21_V_per_m2": 3.81, "asymmetry": 0.68, "isotope": "17O", "quadrupole_coupling_size_MHz": 2.36, "highest_NQR_line_MHz": 0.657}, "O2": {"Vzz_1e21_V_per_m2": 1.96, "asymmetry": 0.64, "isotope": "17O", "quadrupole_coupling_size_MHz": 1.21, "highest_NQR_line_MHz": 0.341}, "O3": {"Vzz_1e21_V_per_m2": 2.61, "asymmetry": 0.61, "isotope": "17O", "quadrupole_coupling_size_MHz": 1.61, "highest_NQR_line_MHz": 0.455}, "O4": {"Vzz_1e21_V_per_m2": 2.2, "asymmetry": 0.58, "isotope": "17O", "quadrupole_coupling_size_MHz": 1.36, "highest_NQR_line_MHz": 0.386}, "N1": {"Vzz_1e21_V_per_m2": -6.91, "asymmetry": 0.42, "isotope": "14N", "quadrupole_coupling_size_MHz": 3.42, "highest_NQR_line_MHz": 2.93}, "N2": {"Vzz_1e21_V_per_m2": -6.56, "asymmetry": 0.38, "isotope": "14N", "quadrupole_coupling_size_MHz": 3.24, "highest_NQR_line_MHz": 2.74}, "H1": {"Vzz_1e21_V_per_m2": 2.63, "asymmetry": 0.1, "isotope": "2H", "quadrupole_coupling_size_MHz": 0.182, "highest_NQR_line_MHz": 0.141}, "H2": {"Vzz_1e21_V_per_m2": 2.66, "asymmetry": 0.09, "isotope": "2H", "quadrupole_coupling_size_MHz": 0.184, "highest_NQR_line_MHz": 0.142}, "H3": {"Vzz_1e21_V_per_m2": 2.68, "asymmetry": 0.06, "isotope": "2H", "quadrupole_coupling_size_MHz": 0.185, "highest_NQR_line_MHz": 0.142}, "H4": {"Vzz_1e21_V_per_m2": 2.62, "asymmetry": 0.1, "isotope": "2H", "quadrupole_coupling_size_MHz": 0.181, "highest_NQR_line_MHz": 0.14}}}, "ground_state": {"method": "r²SCAN+rVV10", "program": "dft", "energy_above_hull_meV_per_atom": 218, "magnetic_order": "none"}, "notes_on_the_results": {"notes": ["By Löwdin's projections, Re's d orbitals hold 4.63 electrons, and dxy + dx²−y² − (dxz + dyz)/2 − dz² is +0.01, with z along the axis of Vzz. These counts move charge from anions to cations, so they compare only between sites with like neighbours, and to about 0.03 electron. A positive imbalance makes Vzz more positive, but uneven p orbitals, which aren't counted, often outweigh it.", "Where the asymmetry is near 1, Vzz's sign and axis say little.", "The remaining notes are on the crystal's structure and ground state.", "Its volume ends 6% smaller than in the measured structure from which it began. The calculation leaves out thermal and zero-point expansion."]}, "run_times": {"this_property": ["r²SCAN+rVV10 single point with electric field gradients (64 atoms, 60 k-points, 800 eV cutoff): 2.3 min on 16 vCPUs (AMD EPYC).", "r²SCAN+rVV10 single point (64 atoms, 60 k-points): 66 s on 16 vCPUs (AMD EPYC).", "Together these used 54 vCPU-minutes."]}}